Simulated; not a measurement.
{"formula": "Sr3Au8Ge3", "space_group": "Pnnm", "property": "vacancy", "of": {"defect": "Au vacancy", "site": ["Au", "4g", 0.1879, 0.5, 0], "charge": 0}, "method": {"name": "r²SCAN supercell, relaxed in a fixed cell", "program": "dft", "known_error": "In 25 pure metals the vacancy's energy was 0.3 eV from the measured one on average and up to 1.1 eV off; no alloy or metallic compound was checked, and of magnetic compounds only two oxides, whose O vacancies were 0.3 and 0.9 eV too high."}, "notes": ["It is in a supercell of 84 atoms that repeats every 9.3 Å.", "Its cell was run without spin, so no moment was looked for.", "In the compound the chemical potential of Au is at most its element's, and wherever it is lower, the vacancy costs less by as much.", "An element's sites are numbered in the order in which the structure lists them.", "The values leave out spin–orbit coupling."], "values": {"formation_energy_with_its_atom_put_in_its_element_eV": 0.65, "the_same_with_no_atom_moved_eV": 0.81, "element_as": "fcc Au (space group Fm-3m)", "change_of_net_moment_muB": null}, "structure": {"cell": {"a": 9.311, "b": 14.045, "c": 4.592}, "sites": [["Sr", "2a", 0, 0, 0], ["Sr", "4g", 0.0066, 0.2976, 0], ["Au", "4g", 0.1879, 0.5, 0], ["Au", "4g", 0.2753, 0.1279, 0], ["Au", "4g", 0.2889, 0.864, 0], ["Au", "4g", 0.3926, 0.3507, 0], ["Ge", "2d", 0, 0.5, 0.5], ["Ge", "4g", 0.3354, 0.674, 0]], "relaxed_in": "r²SCAN", "starting_structure": "a guess, made by putting other elements into another crystal's structure, and relaxing or resizing it with learned potentials"}, "ground_state": {"method": "r²SCAN", "program": "dft", "energy_above_hull_meV_per_atom": 31, "magnetic_order": "none"}, "notes_on_the_results": {"notes": ["Of the sites that DFT relaxed, the cheapest is Au1.", "Relaxing moves the nearest atoms: 3 Ge by 0.01 Å outwards on average; 5 Au by 0.04 Å inwards on average; 1 Sr by 0.14 Å inwards.", "A learned potential (PET-OMat) gave DFT its first guesses. It also pushed the atoms around this vacancy to look for other minima, and the lowest that it reached in that way led DFT to a higher form. Also relaxed: Au3, 0.08 eV higher (its largest move is Au's 0.21 Å); Au2, 0.15 eV higher (its largest move is Au's 0.28 Å); Au1 from a pushed guess, 0.18 eV higher (its largest move is Ge's 1.36 Å and its shortest new contact is Au–Ge at 2.69 Å); Au4, 0.36 eV higher. Part of that comparison is only on the relaxation's coarser k-points."]}, "run_times": {"this_property": ["The learned potential PET-OMat, relaxations of a supercell with a vacancy (83 atoms, 4 defect positions): 56 s on 16 vCPUs (Intel Xeon).", "r²SCAN relaxation in a fixed cell, 6 runs (12 k-points): from 2.3 min (83 atoms, 6 steps) to 7.2 min (83 atoms, 7 steps) on 16 vCPUs (Intel Xeon), summing to 24 min.", "r²SCAN single point, 7 runs: from 37 s (28 atoms, 270 k-points) to 12 min (83 atoms, 90 k-points) on 16 vCPUs, summing to 27 min.", "r²SCAN single point (28 atoms, 36 k-points): 58 s on 4 vCPUs (Intel Xeon).", "Together these used 14 vCPU-hours.", "Its runs, timed or not, include those on the perfect crystal, but not any shared ones behind its element's energy."]}}